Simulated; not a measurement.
{"formula": "Bi2Te2S", "space_group": "R-3m", "property": "a calculation that gave no result", "of": {"calculation": "a search for hops in a learned potential", "settings": {"ion": "S", "by": "interstitial"}}, "method": {"name": "a search for hops in a learned potential, for the crystal as relaxed in r²SCAN+rVV10", "program": "UPET 0.3.1, and the DFT code"}, "notes": ["The remaining notes are on the crystal's structure and ground state.", "The ground state's two gaps alone don't show whether spin–orbit coupling has inverted the bands.", "Without spin–orbit coupling, the gap in r²SCAN+rVV10 of a compound of Pb, Bi or Po can be far wider than the real one, as it is in PbTe and Bi₂Te₃.", "With spin–orbit coupling a gap in r²SCAN+rVV10 is usually too narrow, unless the bands are inverted, so it needn't be nearer the real one than the gap without."], "caution": "The crystal's structure or ground state is in some doubt; see the notes after the results.", "structure": {"cell": {"a": 4.256, "c": 30.538}, "sites": [["Bi", "6c", 0, 0, 0.3901], ["Te", "6c", 0, 0, 0.2185], ["S", "3a", 0, 0, 0]], "relaxed_in": "r²SCAN+rVV10", "starting_structure": "a measured one from the Crystallography Open Database"}, "ground_state": {"method": "r²SCAN+rVV10", "program": "dft", "energy_above_hull_meV_per_atom": 0, "magnetic_order": "none"}, "notes_on_the_results": {"notes": ["No barrier is given for interstitial S, since the search in the learned potential failed to reach the saddle of a hop that may decide the barrier, and a second search, in PET-OMat, gave no sound path either. So DFT had no sound path to calculate. The search ran in the learned potential PET-MAD, in a supercell of 80 atoms that repeats every 14.1 Å, with the crystal's lattice held. The interstitial and its saddles were then relaxed again in a cell of 320 atoms (22.1 Å), whose energies are given. The potential has no notion of charge. The interstitial can rest in several forms. Form A is at (0.07, 0.37, 0.20), with 1 Te at 2.38 Å and 1 Bi at 2.62 Å. Form B, which is 0.09 eV higher, is at (0.33, 0.12, 0.22), with 1 Te at 2.42 Å and 2 Bi at 2.69 to 2.85 Å (1 atom of Te has moved 1.2 Å). Form C, which is 0.19 eV higher, is a pair of S atoms 2.01 Å apart that share one S site. Form D, which is 0.59 eV higher, is at (0.00, 0.00, 0.17), with 1 Te at 2.29 Å. Energies are counted from the interstitial's lowest form. The interstitial's lowest hops are one from form A to form A, of 0.95 Å along a, with its saddle at 0.01 eV; one from form C to form C, in which the interstitial only turns in place, 2 atoms moving by 1.14 and 1.12 Å, at 0.28 eV; one from form B to form B, of 2.15 Å in the ab plane, at 0.42 eV; one from form A to form A, of 1.41 Å along a, at 0.43 eV; one from form B to form B, of 2.16 Å in the ab plane, at 0.55 eV. Of 40 candidate hops, 20 were followed to a saddle. As the potential relaxes them, without DFT, the hops that it followed to a saddle cross the crystal in the ab plane at 0.55 eV, which is at best an upper limit. That figure doesn't count as a value. Halfway along, and roughly relaxed by the potential in the smaller cell, 2 hops whose saddles weren't reached lie at 0.33 eV and 0.37 eV. The search broke down there, so that is no result. Their bands had their highest images at 2.47 eV and 7.39 eV when given up, which is no result either. The search was then repeated with PET-OMat as the potential. As the potential relaxes them, without DFT, the hops that it followed to a saddle cross the crystal in the ab plane at 0.68 eV, which is at best an upper limit. That figure doesn't count as a value. Halfway along, and roughly relaxed by the potential in the smaller cell, one hop whose saddle wasn't reached lies at 0.55 eV. The search broke down there, so that is no result. Its band had its highest image at 9.42 eV when given up, which is no result either. Every barrier, place, length and energy here, but the perfect crystal's, comes from structures that the learned potential relaxed and DFT didn't. Fixed settings of the search for hops, unless a run says otherwise: BFGS relaxes the defect's forms to 0.015 eV/Å or for 150 steps, whichever comes first. A band starts with 5 to 9 images between its ends, and has springs of 1 eV/Å² and the improved tangent. FIRE moves it to 0.3 eV/Å or for 25 steps, and then, with its top image climbing and looser limits for the others, to 0.04 eV/Å or for 80 steps. A band that passes a resting place is split there. A top image that hasn't settled is then moved on its own, by BFGS. A hop is given up if its ends relax to other places, if over 0.12 eV/Å is left on its top image, or if an atom jumps over 2.2 Å between images. In a larger cell BFGS relaxes each form and saddle to 0.01 eV/Å or for 110 steps, with a saddle kept from moving along its band. Any band still running 120 minutes into the search is stopped, and so is any relaxation at 180 minutes. Within one search, any second potential only recalculates the energies, with no atom moved, and its figures aren't given here.", "The remaining notes are on the crystal's structure and ground state.", "Learned potentials relaxed some other structures of this formula and put them higher, and DFT didn't calculate them, so one may still be lower."]}, "run_times": {"this_calculation": ["The learned potential PET-MAD, relaxations and nudged elastic bands for an interstitial's hops (81 atoms, at least 20 paths, minima and saddles relaxed again with 321 atoms): 42 min on 16 vCPUs (AMD EPYC).", "The learned potential PET-OMat, relaxations and nudged elastic bands for an interstitial's hops (81 atoms, at least 25 paths, minima and saddles relaxed again with 321 atoms): 64 min on 16 vCPUs (AMD EPYC).", "Together these used 28 vCPU-hours."]}}